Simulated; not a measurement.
{"formula": "V2CP", "space_group": "P6_3/mmc", "property": "surface energy and work function", "of": {"face": "(1 0 -1 0)", "termination": "P (out of V2P), with 2 V (out of V2P) at 0.89 Å and 2 C at 1.77 Å beneath it as cut"}, "method": {"name": "r²SCAN on a slab", "program": "dft", "known_error": "In our r²SCAN tests, work functions were 0.2 eV too low on average and up to 0.7 (37 faces of 16 crystals), and five elements' mean surface energies within 21% of measurement; compounds' are untested."}, "notes": ["The surface stress is rough: in our test on one face of a metal, it went from 0.8 to 1.9 N/m with the mesh and the thickness.", "The cut isn't flat, but goes round some atoms.", "The cut breaks 36.2 V–V (2.77 to 3.07 Å), 12.1 V–C (2.07 Å) and 12.1 V–P (2.41 Å) bonds per nm², for the two new faces together.", "The slab is bare and stoichiometric. A learned potential (PET-OMat) chose its cut and starting positions, from which r²SCAN relaxed it. A reconstruction may have been missed, and no other thickness was tried."], "structure": {"cell": {"a": 3.067, "c": 10.817}, "sites": [["V", "4f", "1/3", "2/3", 0.5984], ["C", "2a", 0, 0, 0], ["P", "2c", "1/3", "2/3", 0.25]], "relaxed_in": "r²SCAN", "starting_structure": "a calculated one from the Materials Project", "slab": {"atoms": 32, "thickness_A": 10.6, "surface_cell": {"a": 3.07, "b": 10.82, "gamma": 90.0}}}, "values": {"surface_energy_J_per_m2": 1.85, "work_function_eV": 4.78, "tensile_surface_stress_averaged_over_directions_N_per_m": 2.2, "outer_atoms_move_out_from_slab_middle_A": {"P": 0.1}}, "ground_state": {"method": "r²SCAN", "program": "dft", "energy_above_hull_meV_per_atom": 0, "magnetic_order": "none"}, "run_times": {"this_property": ["The learned potential PET-OMat, first guess at the structure, which DFT may not use (8 atoms): 8 s on 4 vCPUs (Intel Xeon).", "The learned potential PET-OMat, screening and relaxations of candidate slabs, 3 runs (at most 112 atoms): from 18 s (1 face) to 3.3 min (13 faces) on 16 vCPUs (AMD EPYC), summing to 4.4 min.", "r²SCAN relaxation in a fixed cell, 3 runs (cell with vacuum): from 15 s (16 atoms, 84 k-points, 4 steps) to 73 s (32 atoms, 48 k-points, 5 steps) on 16 vCPUs (AMD EPYC), summing to 2.1 min.", "r²SCAN relaxation in a fixed cell (8 atoms, 144 k-points, cell with vacuum, 4 steps): 15 s on 4 vCPUs (AMD EPYC).", "r²SCAN single point, 4 runs: from 18 s (16 atoms, 1,188 k-points) to 1.9 min (32 atoms, 90 k-points, cell with vacuum) on 16 vCPUs (AMD EPYC), summing to 3.1 min.", "r²SCAN single point, 4 runs (8 atoms): from 13 s (324 k-points, cell with vacuum) to 68 s (2,340 k-points) on 4 vCPUs (AMD EPYC), summing to 2.1 min.", "Together these used 2.7 vCPU-hours.", "These runs were for 4 cuts of its faces together."]}}